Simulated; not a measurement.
{"subject": "A step of wet etching: the Si–Ge bond of SiF₃–Ge(SiH₃)₃, attacked in water by OH⁻, with 3 further water molecules", "context": "The cluster is a free molecule that stands for one site of SiGe, with no lattice to hold it. The etchant is met in TMAH, KOH and ammonia baths. Clusters and etchants are crossed systematically, so this needn't be a workable etch, and one step's rate isn't a film's etch rate.", "cluster_smiles": "F[Si:1](F)(F)[Ge:2]([SiH3])([SiH3])[SiH3]", "etchant_smiles": "[OH-:3]", "numbered_atoms": "1 is the centre, 2 leaves it, and 3 or an atom like it attacks. Protons on N, O, S and halogens are free to move, so the names are of the starting forms.", "total_charge": -1, "method": {"search": "A learned potential (OrbMol-v2), with a correction for the solvent that we fitted to DFT, searched at random for the complexes, intermediates and saddles, with protons passing directly or by way of the other molecules. It kept only paths on which the named etchant breaks the named bond, though a water may bind the centre too, and which leave the cluster's other bonds whole. So an attack by another of the molecules, on another bond or on a capping group may be faster. Most of that search ran on a quicker network that we taught to copy the potential, which then refined the lowest. All structures are closed shells, so no path by way of radicals, or of the solid's own electrons and holes, was searched.", "structures_and_vibrations": "B3LYP-D4 in PySCF, in a C-PCM continuum of water with SMD's radii (but at least 2 Å for metals), then converged the lowest candidates, followed each saddle downhill to both its ends by relaxations in short steps, and gave the vibrations, by differences of its forces. Its basis is def2-SVP on H to F, and def2-TZVP on heavier atoms without the main groups' f functions, with diffuse functions on N, chalcogens and halogens. Every structure, vibration and energy here is from DFT or beyond. ", "energies": "Final energies are single points by PySCF, in the def2-TZVPD basis with density fitting, in SMD's continuum of water at 25 °C, with SMD18's radii for Br and I and at least 2 Å for each metal. Elements past Kr have def2's scalar-relativistic core potentials, and there is no other relativity, no spin–orbit coupling and no counterpoise correction. The second continuum is C-PCM, with 1.2 times the van der Waals radii (1.32 Å for H, and at least 2.4 Å for metals) and no surface tensions. The values in a vacuum are on the same structures. There most ions with two or more negative charges don't bind their last electrons, which only the basis holds in. CCSD(T) is a composite estimate of its basis limit in a vacuum, with ωB97M-V's solvation energy added: Hartree–Fock in quadruple zeta, MP2's correlation extrapolated from triple and quadruple zeta (both by PySCF), and Psi4's DLPNO-CCSD(T) less its local MP2 in triple zeta, with its normal cut-offs, but for a tight one on pairs and looser ones on triples. The bases are jun-cc-pV(n+d)Z for H, B to F and Al to Cl, cc-pwCVnZ for the d block, and aug-cc-pwCVnZ less its highest diffuse shell for the heavier p block, with core potentials from Cu on. The d block's outer cores and the heavier p block's d shells are correlated, and other cores are frozen. On 14 small reactions of ours, the local approximation was 0.014 eV (0.6% of their mean size) from canonical CCSD(T) on average, and at most 0.04 eV (3%), and bound every complex a little too weakly.", "charges_and_bond_orders": "Charges, Wiberg's bond orders (both in intrinsic atomic orbitals) and frontier levels are ωB97M-V's in SMD. Atoms are numbered by their lines in that point's own structure, and angles are in degrees.", "free_energies": "A free energy adds to each method's energy the zero-point and thermal terms of a rigid rotor and harmonic oscillator, with Grimme's free-rotor entropy for soft modes, at 1 mol/L. Each state is the lowest arrangement that was found for it, with no symmetry number or entropy of conformers, so values are for one bond. Changes of conformer and of hydrogen bonds, the moves of protons away from an intermediate's centre or within the reactants' and products' complexes, and a metal's uptake of water are all taken to be fast.", "barriers_and_rates": "The barrier is the largest rise in free energy along the path, from the separate reactants, their complex, or any intermediate that is reached before that rise's top. B3LYP-D4, with estimated thermal terms, judges which minima off the path are so reached. But where such a minimum seemed deep enough to raise the barrier, and its way in lay within about 30 kJ/mol of that top, ωB97M-V at 25 °C settles it for all methods. Every method's barrier is along the path that is lowest by ωB97M-V, which needn't be its own lowest. Rates are Eyring's, with no tunnelling or recrossing. The continuum is that of pure water at 25 °C at every temperature, which is a rough stand-in for a hot or concentrated bath, and its own entropy is counted in the energy. Bringing molecules together costs a gas's entropy here, so a barrier from the separate reactants probably grows too fast with temperature, by roughly 15 kJ/mol in 100 K, and these rates give no reliable activation energy."}, "known_errors": "These calculations missed their check against measurements, in every method. On 31 measured rates of molecules in water, ωB97M-V's barriers are 13 kJ/mol (17%) off on average, which is over a hundredfold in rate. It orders 49 of 53 clearly different pairs of molecules' rates rightly, but its differences are about as far off as the measured ones are large. Against 19 etch rates of Si, Ge and their compounds, each taken as one site's barrier, it's 27 kJ/mol (30%) off, and orders only 16 of 21 clear pairs rightly, so it doesn't predict selectivities. Its 22 activation energies are 30 kJ/mol (51%) too low on average. No molecule tested an oxidation, fluoride's attack on Si, or any bond of Si or Ge but Si–O, and nothing tested HfO₂, ZrO₂, a low-k film or any III–V compound but AlN. For bonds of Ge, ωB97M-V rightly makes SiGe slower than Si in TMAH, but with a barrier 40 kJ/mol (46%) too high. That of Ge in H₂O₂ is 57 (83%) too high, which wrongly makes it slower than Si there, though it really etches far faster. Water's own path also runs in such a bath, so a barrier above water's doesn't mean that this etchant slows the step. In our own tests, three new searches in place of the one, with an earlier and less thorough way of following them up, moved 102 barriers by 4 kJ/mol (6%) on average, 13 of them by over 10, and by at most 26. Converging and vibrating the structures again in a triple-zeta basis on every atom moved 21 smaller cases' barriers by 1.2 kJ/mol (1.4%) on average, and by at most 4. The forces leave out the grid's response. Adding it, on a finer grid, moved 34 structures' free energies by 0.3 kJ/mol on average (0.4% of a typical barrier), and by at most 3.", "separate_reactants": {"about": "The zero of every level is the cluster alone at 1 mol/L, and the etchant together with its waters at 1 mol/L, each in the continuum.", "cluster": {"centre": "Si2", "centre's_charge": 1.73, "centre's_neighbours": [{"atoms": "Si2–Ge5", "group": "Ge(Si)(Si)(Si), which leaves", "length_ang": 2.363, "bond_order": 0.93, "charge": -0.39}, {"atoms": "Si2–F1", "group": "F", "length_ang": 1.606, "bond_order": 0.65, "charge": -0.57, "hydrogen_bonds_accepted": 0, "angle_from_the_leaving_atom": 114}, {"atoms": "Si2–F3", "group": "F", "length_ang": 1.607, "bond_order": 0.65, "charge": -0.57, "hydrogen_bonds_accepted": 0, "angle_from_the_leaving_atom": 114}, {"atoms": "Si2–F4", "group": "F", "length_ang": 1.606, "bond_order": 0.65, "charge": -0.57, "hydrogen_bonds_accepted": 0, "angle_from_the_leaving_atom": 114}], "highest_filled_eV": -9.93, "lowest_empty_eV": 0.764}, "etchant_with_its_waters": {"molecules": "OH⁻ + 3 H₂O", "highest_filled_eV": -9.85}}, "mechanism": "associative: the centre takes a new group, and the bond breaks afterwards", "lowest_path_found": [{"point": "held point 1", "what": "No lower saddle was found for this part, in which Si2–O12 forms and H28 moves from O12 to O9. In its place this is the structure relaxed with Si2–O12 held apart, from which DFT falls to the bonded side when it's let go.", "force_left_on_that_bond_eV_per_ang": 0.09, "free_energy_at_25_C_kJ_per_mol": {"ωB97M-V": 33.6, "PBE0-D3(BJ)": 38.2, "r²SCAN-D4": 33.2, "LC-ωPBE-D3(BJ)": 38.2, "ωB97M-V in C-PCM": 38.6}, "energy_without_thermal_terms_by_ωB97M-V_kJ_per_mol": -27.8, "centre": "Si2", "centre's_charge": 1.72, "centre's_neighbours": [{"atoms": "Si2–Ge5", "group": "Ge(Si)(Si)(Si), which leaves", "length_ang": 2.363, "bond_order": 0.93, "charge": -0.36}, {"atoms": "Si2–F1", "group": "F", "length_ang": 1.611, "bond_order": 0.64, "charge": -0.58, "hydrogen_bonds_accepted": 0, "angle_from_the_leaving_atom": 112}, {"atoms": "Si2–F3", "group": "F", "length_ang": 1.604, "bond_order": 0.65, "charge": -0.57, "hydrogen_bonds_accepted": 0, "angle_from_the_leaving_atom": 116}, {"atoms": "Si2–F4", "group": "F", "length_ang": 1.61, "bond_order": 0.64, "charge": -0.57, "hydrogen_bonds_accepted": 0, "angle_from_the_leaving_atom": 115}, {"atoms": "Si2–O12", "group": "OH₂", "length_ang": 3.367, "bond_order": 0, "charge": -0.85, "hydrogen_bonds_accepted": 0, "angle_from_the_leaving_atom": 71}]}, {"point": "intermediate 1", "what": "an adduct", "molecules": "GeSi₄H₁₀OF₃⁻ + 3 H₂O", "free_energy_at_25_C_kJ_per_mol": {"ωB97M-V": -76.3, "PBE0-D3(BJ)": -69.4, "r²SCAN-D4": -73.8, "LC-ωPBE-D3(BJ)": -71.8, "ωB97M-V in C-PCM": -79.8}, "energy_without_thermal_terms_by_ωB97M-V_kJ_per_mol": -154.3, "centre": "Si2", "centre's_charge": 1.73, "centre's_neighbours": [{"atoms": "Si2–Ge5", "group": "Ge(Si)(Si)(Si), which leaves", "length_ang": 2.402, "bond_order": 0.81, "charge": -0.4}, {"atoms": "Si2–F1", "group": "F", "length_ang": 1.729, "bond_order": 0.48, "charge": -0.66, "hydrogen_bonds_accepted": 0, "angle_from_the_leaving_atom": 89}, {"atoms": "Si2–F3", "group": "F", "length_ang": 1.719, "bond_order": 0.48, "charge": -0.66, "hydrogen_bonds_accepted": 0, "angle_from_the_leaving_atom": 90}, {"atoms": "Si2–F4", "group": "F", "length_ang": 1.654, "bond_order": 0.58, "charge": -0.61, "hydrogen_bonds_accepted": 0, "angle_from_the_leaving_atom": 121}, {"atoms": "Si2–O11", "group": "OH", "length_ang": 1.67, "bond_order": 0.71, "charge": -0.9, "hydrogen_bonds_accepted": 1, "angle_from_the_leaving_atom": 123}]}, {"point": "saddle 1", "what": "Between the two ends of its descents, Si2–Ge5 breaks.", "unstable_mode_per_cm": "56i", "that_mode_mostly_changes": ["Si2–Ge5"], "free_energy_at_25_C_kJ_per_mol": {"ωB97M-V": -52.4, "PBE0-D3(BJ)": -43.7, "r²SCAN-D4": -51.8, "LC-ωPBE-D3(BJ)": -25.7, "ωB97M-V in C-PCM": -57.5}, "energy_without_thermal_terms_by_ωB97M-V_kJ_per_mol": -125.7, "centre": "Si2", "centre's_charge": 2.04, "centre's_neighbours": [{"atoms": "Si2–Ge5", "group": "Ge(Si)(Si)(Si), which leaves", "length_ang": 3.23, "bond_order": 0.18, "charge": -0.56}, {"atoms": "Si2–F1", "group": "F", "length_ang": 1.606, "bond_order": 0.62, "charge": -0.56, "hydrogen_bonds_accepted": 1, "angle_from_the_leaving_atom": 78}, {"atoms": "Si2–F3", "group": "F", "length_ang": 1.616, "bond_order": 0.61, "charge": -0.6, "hydrogen_bonds_accepted": 0, "angle_from_the_leaving_atom": 171}, {"atoms": "Si2–F4", "group": "F", "length_ang": 1.599, "bond_order": 0.63, "charge": -0.57, "hydrogen_bonds_accepted": 0, "angle_from_the_leaving_atom": 74}, {"atoms": "Si2–O9", "group": "OH", "length_ang": 1.587, "bond_order": 0.87, "charge": -0.93, "hydrogen_bonds_accepted": 0, "angle_from_the_leaving_atom": 86}], "other_imaginary_modes_counted_as_real_per_cm": ["20i"]}, {"point": "intermediate 2", "what": "an intermediate with the bond broken and a new group on the centre", "molecules": "SiHOF₃ + GeSi₃H₉⁻ + 3 H₂O", "free_energy_at_25_C_kJ_per_mol": {"ωB97M-V": -65.2, "PBE0-D3(BJ)": -61.0, "r²SCAN-D4": -70.7, "LC-ωPBE-D3(BJ)": -39.3, "ωB97M-V in C-PCM": -71.7}, "energy_without_thermal_terms_by_ωB97M-V_kJ_per_mol": -134.7, "centre": "Si2", "centre's_charge": 2.11, "centre's_neighbours": [{"atoms": "Si2–Ge5", "group": "Ge(Si)(Si)(Si), which leaves", "length_ang": 4.648, "bond_order": 0, "charge": -0.61}, {"atoms": "Si2–F1", "group": "F", "length_ang": 1.589, "bond_order": 0.65, "charge": -0.57, "hydrogen_bonds_accepted": 0, "angle_from_the_leaving_atom": 118}, {"atoms": "Si2–F3", "group": "F", "length_ang": 1.593, "bond_order": 0.64, "charge": -0.57, "hydrogen_bonds_accepted": 0, "angle_from_the_leaving_atom": 59}, {"atoms": "Si2–F4", "group": "F", "length_ang": 1.594, "bond_order": 0.65, "charge": -0.57, "hydrogen_bonds_accepted": 0, "angle_from_the_leaving_atom": 136}, {"atoms": "Si2–O9", "group": "OH", "length_ang": 1.576, "bond_order": 0.89, "charge": -0.94, "hydrogen_bonds_accepted": 0, "angle_from_the_leaving_atom": 57}]}, {"point": "saddle 2", "what": "Between the two ends of its descents, Si2–O12 forms.", "unstable_mode_per_cm": "41i", "that_mode_mostly_changes": ["Si2–O12"], "free_energy_at_25_C_kJ_per_mol": {"ωB97M-V": -57.3, "PBE0-D3(BJ)": -46.7, "r²SCAN-D4": -59.2, "LC-ωPBE-D3(BJ)": -28.7, "ωB97M-V in C-PCM": -62.8}, "energy_without_thermal_terms_by_ωB97M-V_kJ_per_mol": -130.3, "centre": "Si2", "centre's_charge": 2.09, "centre's_neighbours": [{"atoms": "Si2–Ge5", "group": "Ge(Si)(Si)(Si), which leaves", "length_ang": 4.622, "bond_order": 0, "charge": -0.61}, {"atoms": "Si2–F1", "group": "F", "length_ang": 1.602, "bond_order": 0.63, "charge": -0.59, "hydrogen_bonds_accepted": 0, "angle_from_the_leaving_atom": 108}, {"atoms": "Si2–F3", "group": "F", "length_ang": 1.593, "bond_order": 0.65, "charge": -0.57, "hydrogen_bonds_accepted": 0, "angle_from_the_leaving_atom": 148}, {"atoms": "Si2–F4", "group": "F", "length_ang": 1.59, "bond_order": 0.65, "charge": -0.57, "hydrogen_bonds_accepted": 0, "angle_from_the_leaving_atom": 54}, {"atoms": "Si2–O11", "group": "OH", "length_ang": 1.584, "bond_order": 0.86, "charge": -0.93, "hydrogen_bonds_accepted": 0, "angle_from_the_leaving_atom": 65}, {"atoms": "Si2–O12", "group": "OH₂", "length_ang": 2.817, "bond_order": 0.08, "charge": -0.8, "hydrogen_bonds_accepted": 0, "angle_from_the_leaving_atom": 76}]}, {"point": "intermediate 3", "what": "an intermediate with the bond broken and a new group on the centre", "molecules": "SiH₃O₂F₃ + GeSi₃H₉⁻ + 2 H₂O", "free_energy_at_25_C_kJ_per_mol": {"ωB97M-V": -67.8, "PBE0-D3(BJ)": -58.0, "r²SCAN-D4": -70.8, "LC-ωPBE-D3(BJ)": -43.6, "ωB97M-V in C-PCM": -71.0}, "energy_without_thermal_terms_by_ωB97M-V_kJ_per_mol": -149.8, "centre": "Si2", "centre's_charge": 2.03, "centre's_neighbours": [{"atoms": "Si2–Ge5", "group": "Ge(Si)(Si)(Si), which leaves", "length_ang": 4.265, "bond_order": 0, "charge": -0.63}, {"atoms": "Si2–F1", "group": "F", "length_ang": 1.665, "bond_order": 0.55, "charge": -0.63, "hydrogen_bonds_accepted": 0, "angle_from_the_leaving_atom": 134}, {"atoms": "Si2–F3", "group": "F", "length_ang": 1.628, "bond_order": 0.6, "charge": -0.6, "hydrogen_bonds_accepted": 0, "angle_from_the_leaving_atom": 133}, {"atoms": "Si2–F4", "group": "F", "length_ang": 1.627, "bond_order": 0.6, "charge": -0.6, "hydrogen_bonds_accepted": 0, "angle_from_the_leaving_atom": 62}, {"atoms": "Si2–O11", "group": "OH", "length_ang": 1.632, "bond_order": 0.77, "charge": -0.93, "hydrogen_bonds_accepted": 0, "angle_from_the_leaving_atom": 73}, {"atoms": "Si2–O12", "group": "OH₂", "length_ang": 1.9, "bond_order": 0.4, "charge": -0.7, "hydrogen_bonds_accepted": 0, "angle_from_the_leaving_atom": 49}], "imaginary_modes_counted_as_real_per_cm": ["48i"]}, {"point": "saddle 3", "what": "Between the two ends of its descents, H28 moves from O9 to O12.", "unstable_mode_per_cm": "478i", "that_mode_mostly_changes": ["O12–H28", "O9–H28"], "free_energy_at_25_C_kJ_per_mol": {"ωB97M-V": -64.5, "PBE0-D3(BJ)": -59.0, "r²SCAN-D4": -74.1, "LC-ωPBE-D3(BJ)": -42.8, "ωB97M-V in C-PCM": -66.6}, "energy_without_thermal_terms_by_ωB97M-V_kJ_per_mol": -139.7, "note": "By ωB97M-V, with the thermal terms, it lies under a neighbouring minimum, and so is no barrier from that side.", "centre": "Si2", "centre's_charge": 2.02, "centre's_neighbours": [{"atoms": "Si2–Ge5", "group": "Ge(Si)(Si)(Si), which leaves", "length_ang": 4.322, "bond_order": 0, "charge": -0.6}, {"atoms": "Si2–F1", "group": "F", "length_ang": 1.682, "bond_order": 0.52, "charge": -0.65, "hydrogen_bonds_accepted": 0, "angle_from_the_leaving_atom": 124}, {"atoms": "Si2–F3", "group": "F", "length_ang": 1.686, "bond_order": 0.52, "charge": -0.64, "hydrogen_bonds_accepted": 0, "angle_from_the_leaving_atom": 55}, {"atoms": "Si2–F4", "group": "F", "length_ang": 1.636, "bond_order": 0.61, "charge": -0.6, "hydrogen_bonds_accepted": 0, "angle_from_the_leaving_atom": 132}, {"atoms": "Si2–O9", "group": "OH₂", "length_ang": 1.721, "bond_order": 0.58, "charge": -0.76, "hydrogen_bonds_accepted": 0, "angle_from_the_leaving_atom": 43}, {"atoms": "Si2–O10", "group": "OH", "length_ang": 1.668, "bond_order": 0.7, "charge": -0.89, "hydrogen_bonds_accepted": 1, "angle_from_the_leaving_atom": 93}], "other_changing_bonds": [{"atoms": "O9–H28", "length_ang": 1.177, "bond_order": 0.44}, {"atoms": "O12–H28", "length_ang": 1.245, "bond_order": 0.38}]}, {"point": "intermediate 4", "what": "an intermediate with the bond broken and a new group on the centre", "molecules": "SiH₂O₂F₃⁻ + GeSi₃H₉⁻ + H₃O⁺ + H₂O", "free_energy_at_25_C_kJ_per_mol": {"ωB97M-V": -62.1, "PBE0-D3(BJ)": -57.2, "r²SCAN-D4": -70.2, "LC-ωPBE-D3(BJ)": -40.4, "ωB97M-V in C-PCM": -60.3}, "energy_without_thermal_terms_by_ωB97M-V_kJ_per_mol": -150.4, "centre": "Si2", "centre's_charge": 2.01, "centre's_neighbours": [{"atoms": "Si2–Ge5", "group": "Ge(Si)(Si)(Si), which leaves", "length_ang": 5.072, "bond_order": 0, "charge": -0.6}, {"atoms": "Si2–F1", "group": "F", "length_ang": 1.689, "bond_order": 0.51, "charge": -0.65, "hydrogen_bonds_accepted": 0, "angle_from_the_leaving_atom": 106}, {"atoms": "Si2–F3", "group": "F", "length_ang": 1.703, "bond_order": 0.51, "charge": -0.65, "hydrogen_bonds_accepted": 0, "angle_from_the_leaving_atom": 75}, {"atoms": "Si2–F4", "group": "F", "length_ang": 1.64, "bond_order": 0.6, "charge": -0.6, "hydrogen_bonds_accepted": 0, "angle_from_the_leaving_atom": 157}, {"atoms": "Si2–O9", "group": "OH", "length_ang": 1.677, "bond_order": 0.68, "charge": -0.88, "hydrogen_bonds_accepted": 1, "angle_from_the_leaving_atom": 77}, {"atoms": "Si2–O10", "group": "OH", "length_ang": 1.688, "bond_order": 0.65, "charge": -0.86, "hydrogen_bonds_accepted": 1, "angle_from_the_leaving_atom": 46}]}, {"point": "saddle 4", "what": "Between the two ends of its descents, H26 moves from O11 to Ge5.", "unstable_mode_per_cm": "1200i", "that_mode_mostly_changes": ["O11–H26", "Ge5–H26"], "free_energy_at_25_C_kJ_per_mol": {"ωB97M-V": -62.3, "PBE0-D3(BJ)": -59.2, "r²SCAN-D4": -76.8, "LC-ωPBE-D3(BJ)": -47.6, "ωB97M-V in C-PCM": -65.4}, "energy_without_thermal_terms_by_ωB97M-V_kJ_per_mol": -137.9, "note": "By ωB97M-V, with the thermal terms, it lies under a neighbouring minimum, and so is no barrier from that side.", "centre": "Si2", "centre's_charge": 2.0, "centre's_neighbours": [{"atoms": "Si2–Ge5", "group": "Ge(Si)(Si)(Si), which leaves", "length_ang": 4.816, "bond_order": 0, "charge": -0.46}, {"atoms": "Si2–F1", "group": "F", "length_ang": 1.689, "bond_order": 0.51, "charge": -0.65, "hydrogen_bonds_accepted": 0, "angle_from_the_leaving_atom": 111}, {"atoms": "Si2–F3", "group": "F", "length_ang": 1.709, "bond_order": 0.5, "charge": -0.66, "hydrogen_bonds_accepted": 0, "angle_from_the_leaving_atom": 70}, {"atoms": "Si2–F4", "group": "F", "length_ang": 1.642, "bond_order": 0.59, "charge": -0.6, "hydrogen_bonds_accepted": 0, "angle_from_the_leaving_atom": 157}, {"atoms": "Si2–O9", "group": "OH", "length_ang": 1.678, "bond_order": 0.68, "charge": -0.88, "hydrogen_bonds_accepted": 1, "angle_from_the_leaving_atom": 73}, {"atoms": "Si2–O10", "group": "OH", "length_ang": 1.682, "bond_order": 0.67, "charge": -0.88, "hydrogen_bonds_accepted": 1, "angle_from_the_leaving_atom": 53}], "other_changing_bonds": [{"atoms": "Ge5–H26", "length_ang": 1.869, "bond_order": 0.51}, {"atoms": "O11–H26", "length_ang": 1.24, "bond_order": 0.4}]}, {"point": "the products' complex", "molecules": "SiH₂O₂F₃⁻ + GeSi₃H₁₀ + 2 H₂O", "free_energy_at_25_C_kJ_per_mol": {"ωB97M-V": -155.7, "PBE0-D3(BJ)": -131.3, "r²SCAN-D4": -148.5, "LC-ωPBE-D3(BJ)": -145.8, "ωB97M-V in C-PCM": -157.0}, "energy_without_thermal_terms_by_ωB97M-V_kJ_per_mol": -230.4, "centre": "Si2", "centre's_charge": 2.0, "centre's_neighbours": [{"atoms": "Si2–Ge5", "group": "GeH(Si)(Si)(Si), which leaves", "length_ang": 4.437, "bond_order": 0, "charge": -0.13}, {"atoms": "Si2–F1", "group": "F", "length_ang": 1.69, "bond_order": 0.51, "charge": -0.65, "hydrogen_bonds_accepted": 0}, {"atoms": "Si2–F3", "group": "F", "length_ang": 1.714, "bond_order": 0.5, "charge": -0.65, "hydrogen_bonds_accepted": 0}, {"atoms": "Si2–F4", "group": "F", "length_ang": 1.645, "bond_order": 0.59, "charge": -0.61, "hydrogen_bonds_accepted": 0}, {"atoms": "Si2–O9", "group": "OH", "length_ang": 1.679, "bond_order": 0.68, "charge": -0.89, "hydrogen_bonds_accepted": 1}, {"atoms": "Si2–O11", "group": "OH", "length_ang": 1.675, "bond_order": 0.69, "charge": -0.89, "hydrogen_bonds_accepted": 1}]}], "barrier": {"at_25_C_kJ_per_mol": {"ωB97M-V": 33.6, "PBE0-D3(BJ)": 38.2, "r²SCAN-D4": 33.2, "LC-ωPBE-D3(BJ)": 46.1, "ωB97M-V in C-PCM": 38.6}, "range_over_the_methods_kJ_per_mol": 12.9, "that_range_as_percent_of_ωB97M-V's_barrier": 38, "by_ωB97M-V_it_runs": "from the separate reactants to held point 1", "its_parts_by_ωB97M-V_kJ_per_mol": {"energy_in_a_vacuum": -47.6, "the_continuum": 19.8, "zero_point_energy": 6.4, "thermal_enthalpy": -0.1, "minus_T_times_entropy": 55.0}, "the_same_rise_by_the_structures'_B3LYP-D4_kJ_per_mol": 35.7}, "rates": [{"celsius": 25, "barrier_by_ωB97M-V_kJ_per_mol": 33.6, "log10_of_the_rate_per_second_with_1_mol_per_L_of_etchant": {"ωB97M-V": 6.9, "PBE0-D3(BJ)": 6.1, "r²SCAN-D4": 7.0, "LC-ωPBE-D3(BJ)": 4.7, "ωB97M-V in C-PCM": 6.0}, "log10_of_the_dilute_rate_constant_from_the_separate_reactants_by_ωB97M-V_L_per_mol_s": 6.9}, {"celsius": 80, "barrier_by_ωB97M-V_kJ_per_mol": 43.8, "log10_of_the_rate_per_second_with_1_mol_per_L_of_etchant": {"ωB97M-V": 6.4, "PBE0-D3(BJ)": 5.7, "r²SCAN-D4": 6.4, "LC-ωPBE-D3(BJ)": 5.7, "ωB97M-V in C-PCM": 5.6}}], "no_reactants'_complex": "By ωB97M-V at 25 °C, the lowest that was found lies above both the separate reactants and a saddle or held point that leads on from it, so it's left out, and the path starts from the separate reactants.", "another_path": {"mechanism": "associative: the centre takes a new group, and the bond breaks afterwards", "points": [{"point": "held point 2", "what": "No lower saddle was found for this part, in which Si2–O11 forms. In its place this is the structure relaxed with Si2–O11 held apart, from which DFT falls to the bonded side when it's let go.", "force_left_on_that_bond_eV_per_ang": 0.06, "free_energy_at_25_C_kJ_per_mol": {"ωB97M-V": 39.1, "PBE0-D3(BJ)": 45.6, "r²SCAN-D4": 37.8, "LC-ωPBE-D3(BJ)": 45.8, "ωB97M-V in C-PCM": 41.6}, "energy_without_thermal_terms_by_ωB97M-V_kJ_per_mol": -26.0, "centre": "Si2", "centre's_charge": 1.72, "centre's_neighbours": [{"atoms": "Si2–Ge5", "group": "Ge(Si)(Si)(Si), which leaves", "length_ang": 2.363, "bond_order": 0.93, "charge": -0.36}, {"atoms": "Si2–F1", "group": "F", "length_ang": 1.612, "bond_order": 0.64, "charge": -0.58, "hydrogen_bonds_accepted": 0, "angle_from_the_leaving_atom": 112}, {"atoms": "Si2–F3", "group": "F", "length_ang": 1.605, "bond_order": 0.65, "charge": -0.57, "hydrogen_bonds_accepted": 0, "angle_from_the_leaving_atom": 116}, {"atoms": "Si2–F4", "group": "F", "length_ang": 1.607, "bond_order": 0.64, "charge": -0.57, "hydrogen_bonds_accepted": 0, "angle_from_the_leaving_atom": 116}, {"atoms": "Si2–O11", "group": "OH₂", "length_ang": 3.368, "bond_order": 0, "charge": -0.84, "hydrogen_bonds_accepted": 0, "angle_from_the_leaving_atom": 66}]}, {"point": "intermediate 5", "what": "an adduct", "molecules": "GeSi₄H₁₁OF₃ + OH⁻ + 2 H₂O", "free_energy_at_25_C_kJ_per_mol": {"ωB97M-V": 18.0, "PBE0-D3(BJ)": 14.9, "r²SCAN-D4": 5.4, "LC-ωPBE-D3(BJ)": 17.3, "ωB97M-V in C-PCM": 15.4}, "energy_without_thermal_terms_by_ωB97M-V_kJ_per_mol": -52.6, "centre": "Si2", "centre's_charge": 1.71, "centre's_neighbours": [{"atoms": "Si2–Ge5", "group": "Ge(Si)(Si)(Si), which leaves", "length_ang": 2.394, "bond_order": 0.86, "charge": -0.39}, {"atoms": "Si2–F1", "group": "F", "length_ang": 1.695, "bond_order": 0.52, "charge": -0.64, "hydrogen_bonds_accepted": 0, "angle_from_the_leaving_atom": 92}, {"atoms": "Si2–F3", "group": "F", "length_ang": 1.642, "bond_order": 0.6, "charge": -0.6, "hydrogen_bonds_accepted": 0, "angle_from_the_leaving_atom": 122}, {"atoms": "Si2–F4", "group": "F", "length_ang": 1.638, "bond_order": 0.6, "charge": -0.6, "hydrogen_bonds_accepted": 0, "angle_from_the_leaving_atom": 126}, {"atoms": "Si2–O11", "group": "OH₂", "length_ang": 1.857, "bond_order": 0.45, "charge": -0.75, "hydrogen_bonds_accepted": 0, "angle_from_the_leaving_atom": 91}]}, {"point": "saddle 5", "what": "Between the two ends of its descents, H26 moves from O11 to O9 and H28 moves from O12 to O11.", "unstable_mode_per_cm": "245i", "that_mode_mostly_changes": ["O9–H26", "O11–H26", "O11–H28"], "free_energy_at_25_C_kJ_per_mol": {"ωB97M-V": 15.9, "PBE0-D3(BJ)": 11.9, "r²SCAN-D4": 1.6, "LC-ωPBE-D3(BJ)": 14.5, "ωB97M-V in C-PCM": 11.4}, "energy_without_thermal_terms_by_ωB97M-V_kJ_per_mol": -51.5, "note": "By ωB97M-V, with the thermal terms, it lies under a neighbouring minimum, and so is no barrier from that side.", "centre": "Si2", "centre's_charge": 1.72, "centre's_neighbours": [{"atoms": "Si2–Ge5", "group": "Ge(Si)(Si)(Si), which leaves", "length_ang": 2.395, "bond_order": 0.85, "charge": -0.39}, {"atoms": "Si2–F1", "group": "F", "length_ang": 1.642, "bond_order": 0.59, "charge": -0.6, "hydrogen_bonds_accepted": 0, "angle_from_the_leaving_atom": 122}, {"atoms": "Si2–F3", "group": "F", "length_ang": 1.639, "bond_order": 0.6, "charge": -0.6, "hydrogen_bonds_accepted": 0, "angle_from_the_leaving_atom": 125}, {"atoms": "Si2–F4", "group": "F", "length_ang": 1.698, "bond_order": 0.52, "charge": -0.64, "hydrogen_bonds_accepted": 0, "angle_from_the_leaving_atom": 91}, {"atoms": "Si2–O12", "group": "OH₂", "length_ang": 1.844, "bond_order": 0.46, "charge": -0.76, "hydrogen_bonds_accepted": 0, "angle_from_the_leaving_atom": 91}], "other_changing_bonds": [{"atoms": "O9–H26", "length_ang": 1.368, "bond_order": 0.32}, {"atoms": "O11–H26", "length_ang": 1.102, "bond_order": 0.55}, {"atoms": "O11–H28", "length_ang": 1.452, "bond_order": 0.24}, {"atoms": "O12–H28", "length_ang": 1.059, "bond_order": 0.6}]}, "intermediate 1", "saddle 1", "intermediate 2", "saddle 2", "intermediate 3", "saddle 3", "intermediate 4", "saddle 4", "the products' complex"], "barrier_at_25_C_kJ_per_mol": {"ωB97M-V": 39.1, "PBE0-D3(BJ)": 45.6, "r²SCAN-D4": 37.8, "LC-ωPBE-D3(BJ)": 46.1, "ωB97M-V in C-PCM": 41.6}}, "net_reaction": {"about": "That bond's reaction with the neutral reagent, between separate molecules in the continuum with no explicit water, each at 1 mol/L but for water, which is pure. Against eight measured equilibria, ωB97M-V's net reactions are 28 kJ/mol (109%) too favourable for the four in which HF replaces a borate's OH, and 6 (47%) off on average for the rest.", "smiles": "F[Si](F)(F)[Ge]([SiH3])([SiH3])[SiH3] + O >> O[Si](F)(F)F + [SiH3][GeH]([SiH3])[SiH3]", "free_energy_at_25_C_kJ_per_mol": {"ωB97M-V": -92.7, "PBE0-D3(BJ)": -80.1, "r²SCAN-D4": -94.8, "LC-ωPBE-D3(BJ)": -82.8, "CCSD(T)": -95.1, "ωB97M-V in C-PCM": -98.0}, "energy_without_thermal_terms_by_ωB97M-V_kJ_per_mol": -69.5}, "other_saddles_or_held_points": {"about": "These are the structures' own B3LYP-D4 energies, with no thermal terms, above the separate reactants. None is on the paths above.", "list": [{"between": ["intermediate 1", "an adduct"], "is_a_saddle": true, "energy_kJ_per_mol": -106.8, "changing_bonds_ang": ["Si–O 2.43"]}, {"between": ["intermediate 3", "an adduct"], "is_a_saddle": true, "energy_kJ_per_mol": -89.4, "changing_bonds_ang": ["Si–Ge 3.19"]}, {"between": ["intermediate 4", "an adduct"], "is_a_saddle": true, "energy_kJ_per_mol": -83.8, "changing_bonds_ang": ["Si–Ge 3.40", "O–H 1.06", "O–H 1.44"]}]}, "starts_in_the_search": 7561, "doubts": ["Some of these results are doubtful; see the notes after them."], "series": ["SiF₃ bound to a larger piece of Si or SiGe, in which what changes is the group that leaves", "SiF₃–Ge(SiH₃)₃ with each etchant"], "structures_ang": {"the separate cluster": ["F 2.058 0.476 2.458", "Si 2.004 -0.116 0.966", "F 2.585 -1.608 1.106", "F 3.147 0.687 0.173", "Ge -0.124 0.006 -0.054", "Si -0.904 2.239 0.319", "Si -1.477 -1.647 1.029", "Si 0.245 -0.470 -2.372", "H -2.232 2.390 -0.324", "H 0.051 3.207 -0.275", "H -1.024 2.487 1.777", "H -1.563 -1.350 2.480", "H -2.834 -1.613 0.431", "H -0.876 -2.989 0.828", "H -1.061 -0.440 -3.075", "H 0.857 -1.814 -2.514", "H 1.148 0.554 -2.952"], "held point 1": ["F 1.593 -2.476 -1.334", "Si 0.739 -1.416 -0.471", "F -0.774 -1.690 -0.928", "F 0.840 -1.997 1.026", "Ge 1.510 0.799 -0.754", "Si 2.996 0.707 -2.630", "Si 2.699 1.355 1.245", "Si -0.373 2.218 -1.162", "O -2.984 -1.124 1.529", "O -1.786 -3.404 1.959", "O -3.993 -0.594 -0.815", "O -1.026 0.602 1.566", "H 3.526 2.068 -2.898", "H 4.128 -0.211 -2.343", "H 2.269 0.223 -3.831", "H 3.198 2.749 1.129", "H 3.853 0.436 1.414", "H 1.807 1.247 2.425", "H -0.100 2.986 -2.407", "H -0.547 3.177 -0.047", "H -1.606 1.422 -1.363", "H -3.617 -0.925 2.233", "H -0.846 -3.194 1.859", "H -2.261 -2.518 1.804", "H -3.424 0.105 -1.170", "H -3.610 -0.793 0.107", "H -0.426 0.321 2.270", "H -1.787 -0.072 1.586"], "intermediate 1": ["F -1.865 -0.700 -1.354", "Si -0.840 -1.680 -0.365", "F 0.201 -2.696 0.551", "F -1.329 -3.003 -1.229", "Ge 1.040 -0.362 -1.073", "Si 1.705 -1.010 -3.274", "Si 0.481 1.956 -1.198", "Si 2.932 -0.630 0.357", "O -1.738 2.125 2.588", "O -0.350 -0.194 3.084", "O -1.718 -1.338 1.013", "O -3.556 0.697 1.089", "H 2.140 -2.433 -3.299", "H 2.834 -0.183 -3.782", "H 0.572 -0.864 -4.229", "H -0.545 2.203 -2.247", "H -0.066 2.447 0.096", "H 1.670 2.791 -1.523", "H 3.476 -2.012 0.276", "H 4.033 0.311 0.011", "H 2.557 -0.373 1.776", "H -1.207 2.675 1.992", "H 0.589 -0.163 2.844", "H -1.158 1.350 2.797", "H -2.951 1.297 1.594", "H -0.785 -0.694 2.349", "H -3.696 1.139 0.239", "H -2.427 -0.655 0.916"], "saddle 1": ["F 0.895 -2.239 -1.804", "Si 2.039 -1.115 -1.896", "F 3.144 -1.931 -2.746", "F 1.661 0.009 -2.968", "Ge -0.417 0.551 -0.619", "Si 0.257 2.860 -0.417", "Si -1.819 0.582 1.347", "Si -2.219 0.980 -2.169", "O 2.844 -0.710 -0.589", "O 0.756 -1.950 2.723", "O 2.219 0.116 1.769", "O -0.661 -3.025 0.604", "H 1.228 3.040 0.712", "H -0.803 3.891 -0.170", "H 0.989 3.346 -1.629", "H -2.566 -0.705 1.526", "H -1.035 0.748 2.611", "H -2.875 1.643 1.411", "H -3.111 -0.211 -2.338", "H -1.717 1.278 -3.548", "H -3.154 2.108 -1.852", "H 2.495 -0.334 0.285", "H 0.230 -2.334 1.979", "H 0.096 -1.665 3.373", "H -0.263 -2.644 -0.198", "H 1.636 -0.592 2.154", "H -1.546 -2.627 0.643", "H 1.697 0.932 1.804"], "intermediate 2": ["F -1.035 2.319 -3.499", "Si 0.224 1.863 -2.643", "F 0.289 0.276 -2.757", "F 1.502 2.374 -3.445", "Ge -0.517 -0.845 1.061", "Si -1.763 0.649 2.494", "Si -2.223 -0.870 -0.650", "Si -1.289 -2.860 2.143", "O 0.116 2.435 -1.178", "O 1.676 1.793 0.710", "O 3.703 0.906 -0.858", "O 2.183 -1.365 -1.049", "H -1.177 0.741 3.868", "H -3.210 0.328 2.715", "H -1.754 2.053 1.975", "H -3.612 -1.210 -0.201", "H -1.927 -1.847 -1.744", "H -2.362 0.452 -1.337", "H -0.981 -4.085 1.339", "H -0.619 -3.090 3.462", "H -2.755 -2.952 2.436", "H 0.758 2.194 -0.400", "H 2.504 1.526 0.229", "H 1.268 0.940 0.979", "H 4.559 0.703 -0.451", "H 3.250 0.032 -0.967", "H 1.686 -1.265 -1.877", "H 1.505 -1.193 -0.353"], "saddle 2": ["F -3.591 -1.970 0.132", "Si -2.489 -1.640 1.247", "F -2.985 -2.534 2.468", "F -1.157 -2.272 0.652", "Ge 0.950 0.696 -0.772", "Si 1.993 2.500 -1.986", "Si 1.754 -1.054 -2.225", "Si -1.187 0.880 -1.879", "O 1.879 -1.259 1.912", "O -0.547 1.438 2.206", "O -2.532 -0.071 1.463", "O -0.537 -1.397 3.264", "H 3.470 2.562 -1.749", "H 1.479 3.839 -1.557", "H 1.841 2.488 -3.476", "H 3.220 -1.304 -2.054", "H 1.099 -2.367 -1.927", "H 1.568 -0.853 -3.698", "H -2.005 -0.364 -1.745", "H -2.036 1.971 -1.306", "H -1.150 1.156 -3.351", "H 1.642 -0.621 1.198", "H -0.775 2.376 2.106", "H 0.331 -1.388 2.796", "H 2.084 -2.081 1.439", "H -1.768 0.502 1.793", "H 0.082 1.252 1.466", "H -0.630 -0.486 3.584"], "intermediate 3": ["F -0.139 -2.070 -3.827", "Si -0.777 -0.994 -2.728", "F -1.978 -0.578 -3.745", "F -1.057 -2.184 -1.655", "Ge -0.012 -0.171 1.387", "Si 2.020 -1.315 0.766", "Si 0.937 0.976 3.280", "Si -0.956 -2.009 2.622", "O -1.818 2.640 -2.090", "O 0.695 2.173 -1.092", "O 0.582 -0.092 -2.666", "O -1.694 0.104 -1.477", "H 2.996 -0.391 0.110", "H 1.776 -2.400 -0.234", "H 2.793 -1.972 1.869", "H 1.699 0.135 4.257", "H 1.892 2.048 2.858", "H -0.100 1.679 4.098", "H -1.411 -3.108 1.715", "H -0.061 -2.671 3.624", "H -2.172 -1.608 3.395", "H -1.852 2.805 -3.045", "H 0.450 1.734 -0.249", "H -1.286 0.118 -0.559", "H -0.877 2.767 -1.835", "H 0.623 0.717 -2.105", "H 1.553 2.596 -0.928", "H -1.826 1.072 -1.746"], "saddle 3": ["F 2.791 2.805 0.709", "Si 2.221 1.971 -0.636", "F 1.713 1.059 -1.960", "F 3.598 2.343 -1.437", "Ge -0.134 -1.647 -0.408", "Si -1.362 -3.242 0.923", "Si -0.736 -2.603 -2.540", "Si -1.915 -0.013 -0.434", "O 2.160 0.560 0.348", "O 0.875 2.955 -0.675", "O -0.286 2.801 1.905", "O 1.403 0.900 2.620", "H -0.688 -4.577 0.980", "H -2.766 -3.540 0.495", "H -1.478 -2.808 2.351", "H -2.178 -2.957 -2.739", "H 0.012 -3.867 -2.832", "H -0.403 -1.688 -3.677", "H -1.613 1.130 -1.354", "H -2.121 0.625 0.906", "H -3.278 -0.482 -0.842", "H 1.624 -0.222 0.000", "H 0.225 2.724 -1.356", "H 0.033 2.951 0.985", "H 0.696 1.605 2.474", "H -1.174 2.425 1.797", "H 0.939 0.101 2.920", "H 1.844 0.693 1.474"], "intermediate 4": ["F 2.740 3.020 0.354", "Si 1.855 2.469 -0.974", "F 0.953 1.949 -2.323", "F 2.350 3.773 -1.836", "Ge -1.379 -0.993 0.838", "Si -2.896 -2.848 1.076", "Si 0.080 -2.063 -0.761", "Si -2.662 0.194 -0.824", "O 2.773 1.065 -0.973", "O 0.456 2.564 -0.034", "O 0.603 1.159 2.152", "O 2.803 0.022 1.568", "H -2.270 -3.993 1.809", "H -3.420 -3.439 -0.196", "H -4.111 -2.490 1.871", "H -0.572 -2.958 -1.769", "H 1.114 -2.919 -0.098", "H 0.859 -1.077 -1.571", "H -1.956 1.443 -1.262", "H -3.981 0.672 -0.305", "H -2.981 -0.523 -2.099", "H 2.490 0.408 -1.626", "H -0.353 2.285 -0.495", "H 0.518 1.800 1.361", "H 1.509 0.667 1.997", "H -0.110 0.448 1.957", "H 2.698 -0.943 1.539", "H 2.891 0.307 0.623"], "saddle 4": ["F 2.796 2.991 0.440", "Si 1.859 2.479 -0.869", "F 0.919 1.984 -2.208", "F 2.428 3.733 -1.762", "Ge -1.273 -0.915 0.493", "Si -2.689 -2.693 1.268", "Si 0.165 -2.100 -1.025", "Si -2.738 0.219 -1.038", "O 2.692 1.022 -0.863", "O 0.479 2.705 0.064", "O 0.429 1.035 2.195", "O 2.751 -0.127 1.642", "H -1.937 -3.680 2.097", "H -3.339 -3.477 0.176", "H -3.797 -2.180 2.128", "H -0.539 -3.029 -1.959", "H 1.170 -2.928 -0.294", "H 0.951 -1.170 -1.890", "H -2.095 1.459 -1.572", "H -3.998 0.664 -0.372", "H -3.156 -0.578 -2.230", "H 2.375 0.387 -1.523", "H -0.344 2.497 -0.405", "H 0.446 1.766 1.515", "H 1.326 0.584 2.099", "H -0.317 0.224 1.625", "H 2.621 -1.084 1.553", "H 2.812 0.212 0.715"], "the products' complex": ["F -2.944 -2.314 1.439", "Si -1.255 -2.349 1.371", "F 0.456 -2.418 1.314", "F -1.250 -3.684 2.332", "Ge 1.173 0.822 -0.563", "Si 0.420 2.718 0.680", "Si 2.066 1.551 -2.658", "Si 2.887 -0.302 0.668", "O -1.351 -2.559 -0.292", "O -2.886 -0.660 -1.612", "O -1.213 -0.838 2.094", "O -2.883 0.986 0.690", "H -0.628 3.470 -0.057", "H 1.574 3.630 0.906", "H -0.117 2.314 2.005", "H 2.587 0.401 -3.444", "H 1.029 2.240 -3.471", "H 3.186 2.502 -2.426", "H 4.127 0.516 0.584", "H 2.530 -0.441 2.102", "H 3.182 -1.642 0.099", "H -0.484 -2.605 -0.722", "H -2.331 -1.363 -1.199", "H -2.325 -0.281 -2.306", "H -0.007 -0.126 -0.841", "H -0.318 -0.489 2.216", "H -2.300 0.429 1.246", "H -2.926 0.491 -0.157"], "held point 2": ["F -0.930 -3.168 0.667", "Si -0.255 -1.738 0.355", "F 0.577 -1.418 1.690", "F 0.860 -2.086 -0.749", "Ge -1.857 -0.122 -0.283", "Si -1.788 1.619 1.356", "Si -3.946 -1.292 -0.291", "Si -1.247 0.655 -2.462", "O 4.014 -0.518 0.898", "O 2.567 1.223 2.096", "O 1.064 1.302 -0.248", "O 3.135 -0.117 -1.480", "H -0.721 1.362 2.352", "H -1.548 2.919 0.684", "H -3.094 1.679 2.062", "H -5.032 -0.360 -0.689", "H -3.900 -2.419 -1.258", "H -4.243 -1.829 1.062", "H 0.045 0.070 -2.892", "H -1.152 2.135 -2.448", "H -2.297 0.255 -3.435", "H 4.961 -0.338 0.981", "H 2.115 0.758 2.815", "H 3.186 0.515 1.660", "H 3.533 -0.302 -0.543", "H 1.494 1.334 0.637", "H 2.724 -0.953 -1.744", "H 1.735 0.831 -0.793"], "intermediate 5": ["F -1.221 -2.712 0.952", "Si -0.088 -1.655 0.265", "F 0.775 -1.619 1.661", "F 0.421 -2.826 -0.761", "Ge -1.779 -0.028 -0.210", "Si -1.969 1.417 1.686", "Si -3.886 -1.119 -0.480", "Si -1.275 1.277 -2.146", "O 4.227 0.666 0.855", "O 1.922 1.634 0.518", "O 1.200 -0.577 -0.526", "O 3.642 -1.317 -0.583", "H -0.680 2.101 1.970", "H -3.007 2.456 1.455", "H -2.354 0.631 2.889", "H -4.917 -0.161 -0.960", "H -3.785 -2.224 -1.470", "H -4.350 -1.689 0.812", "H -0.932 0.392 -3.291", "H -0.129 2.189 -1.899", "H -2.451 2.101 -2.535", "H 4.913 1.214 0.448", "H 1.524 1.810 1.384", "H 2.904 1.298 0.700", "H 3.958 -0.508 0.021", "H 1.373 0.345 -0.094", "H 3.812 -2.120 -0.069", "H 2.152 -0.977 -0.593"], "saddle 5": ["F -0.320 0.667 2.453", "Si 0.335 1.312 1.092", "F -0.161 2.850 0.818", "F 1.673 1.873 1.973", "Ge 1.754 0.049 -0.366", "Si 0.779 -0.321 -2.514", "Si 2.189 -2.064 0.663", "Si 3.851 1.170 -0.590", "O -4.297 -0.762 0.725", "O -1.956 -1.666 0.221", "O -3.448 1.552 0.801", "O -1.158 0.782 0.148", "H 0.331 0.964 -3.114", "H -0.394 -1.228 -2.419", "H 1.770 -0.940 -3.436", "H 0.939 -2.855 0.802", "H 2.771 -1.864 2.016", "H 3.154 -2.856 -0.146", "H 4.615 1.114 0.683", "H 4.677 0.538 -1.654", "H 3.650 2.599 -0.952", "H -4.618 -1.033 1.597", "H -1.970 -2.084 -0.652", "H -2.932 -1.384 0.424", "H -3.893 2.059 0.105", "H -3.887 0.541 0.786", "H -1.361 -0.220 0.130", "H -2.094 1.205 0.407"]}, "notes_on_the_results": {"doubts": ["The highest point of the climb is held point 1, and no saddle, so the barrier is only a rough one."]}, "run_times": ["search by a learned potential (OrbMol-v2) plus a model of solvation (28 atoms): 842 s on 32 vCPUs (Intel Xeon).", "convergence of saddles, with the descents to their ends, by B3LYP-D4 in C-PCM water, in PySCF, 10 runs (28 atoms): 540 to 1,578 s each on 16 vCPUs (AMD EPYC, Intel Xeon).", "relaxation of the lowest candidates by B3LYP-D4 in C-PCM water, in PySCF, 7 runs (28 atoms): 266 to 823 s each on 16 vCPUs (AMD EPYC, Intel Xeon).", "vibrations by B3LYP-D4 in C-PCM water, in PySCF, 14 runs (28 atoms): 650 to 1,584 s each on 32 vCPUs (AMD EPYC, Intel Xeon).", "def2-TZVPD single points in PySCF, in four functionals in SMD water, and in ωB97M-V also in C-PCM and a vacuum, 17 runs (28 atoms): 579 to 1,042 s each on 8 vCPUs (AMD EPYC, Intel Xeon).", "search by a learned potential (OrbMol-v2) plus a model of solvation, 3 runs (11 to 17 atoms): 23 to 298 s each on 16 vCPUs (AMD EPYC).", "relaxation of the lowest candidates by B3LYP-D4 in C-PCM water, in PySCF (17 atoms): 310 s on 8 vCPUs (AMD EPYC).", "vibrations by B3LYP-D4 in C-PCM water, in PySCF, 2 runs (14 to 17 atoms): 105 to 290 s each on 16 vCPUs (AMD EPYC).", "relaxation of the lowest candidates by B3LYP-D4 in C-PCM water, in PySCF, 4 runs (3 to 14 atoms): 16 to 108 s each on 4 vCPUs (AMD EPYC).", "vibrations by B3LYP-D4 in C-PCM water, in PySCF, 3 runs (3 to 11 atoms): 7 to 101 s each on 4 vCPUs (AMD EPYC).", "search by a learned potential (OrbMol-v2) plus a model of solvation, 2 runs (3 to 6 atoms): 10 to 93 s each on 4 vCPUs (AMD EPYC).", "def2-TZVPD single points in PySCF, in four functionals in SMD water, and in ωB97M-V also in C-PCM and a vacuum, 5 runs (3 to 17 atoms): 18 to 271 s each on 4 vCPUs (AMD EPYC)."]}